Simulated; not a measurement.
{"material": "amorphous SiO₂/largely crystalline HfO₂ with an oxide layer of 50% B and 50% Sr", "family": "dipole layers between amorphous silica and largely crystalline hafnia", "design": {"dopant": "B", "codopant": "Sr", "share": 50}, "added_cations_1e14_per_cm2": {"B": 3.63, "Sr": 3.63}, "method": "Learned potentials made this structure. NEP89 quenched the two films, and PET-MAD relaxed them, and then, with every mass set to 25 u, melted the middle of the stack at 5000 K, held it at 3200 K for 4.5 ps, cooled it to 1400 K in 9 ps and then to 100 K, and relaxed it. r²SCAN at 500 eV (PAW, Γ point, dipole correction) then relaxed it for up to 12 steps, towards 0.12 eV/Å. Atoms tagged 0 stayed where the potentials put them, and those tagged 2 moved as one body. The undoped stacks' and crystalline oxides' values were calculated beforehand in the DFT code, with the same PAW files. A threshold shift is the vacuum step of a blank, which is the same stack with a layer of HfO₂, less this stack's.", "check_against_measurements": "This method missed its check: for six elements, differences between mean shifts were 0.32 V off, where 0.25 was allowed and predicting no change gives 0.44. That supports a large change's direction, and not its size. The other quantities are unchecked. No measured shift was compared for B. Measured with Sr alone, in other stacks: the most negative of five caps of unknown dose (Kirsch et al., Applied Physics Letters, 2008), whose shifts were 0.25 to 0.6 V in size (Sivasubramani et al., VLSI Symposium 2007).", "limits": "There is no silicon channel, gate metal or fixed charge, and the layer was put at the interface by hand. The potentials have no explicit long-range electrostatics. PET-MAD's energies favour large dipoles more than r²SCAN's do, so it probably exaggerates differences between layers. The slab's free faces can set its gap. The melt's height is fixed by an assumed volume for each oxide, which the added thickness mostly repeats.", "note": "This is one small glass. Its step scatters from glass to glass by 0.6 to 1.2 V, depending on the layer, so only the mean of many is a prediction. A state's shares are as the DFT code divides it among the atoms, and another division would give other shares.", "zero_of_the_shifts": "The blank only adds HfO₂ to HfO₂, which should shift nothing, yet its vacuum step lies 0.26 ± 0.05 V from that of the stack with no layer, for an unknown cause. So the zero of these shifts is unsure by about that much, and those from the blank were mostly more negative than the measured ones.", "threshold_shift_of_all_cells_V": {"mean": -0.779, "standard_error": 0.09, "cells": 127, "mean_from_the_stack_with_no_layer": -0.516}, "r2SCAN": {"vacuum_step_hafnia_less_silica_eV": -1.289, "slab_gap_eV": 4.038, "highest_filled_state_shares": {"Si": 0.04, "O": 0.94, "Hf": 0.0, "B": 0.01, "Sr": 0.02}, "lowest_empty_state_shares": {"Si": 0.0, "O": 0.39, "Hf": 0.61, "B": 0.0, "Sr": 0.0}, "threshold_shift_V": -0.732, "largest_force_left_eV_per_angstrom": 0.106, "dopants": {"B": {"effective_coordination_number": 2.99, "oxygen_bond_angstrom": 1.373, "share_of_its_oxygens_on_Si": 0.36, "share_of_its_oxygens_on_Hf": 0.55}, "Sr": {"effective_coordination_number": 5.34, "oxygen_bond_angstrom": 2.528, "share_of_its_oxygens_on_Si": 0.38, "share_of_its_oxygens_on_Hf": 0.79}}, "Si_O_Si_bridges": 42, "oxygens_on_one_Si": 12, "O_O_bonds": 0}, "structure_from_the_learned_potentials": {"cell_angstrom": [10.5, 10.5, 29.0], "elements": "Si O O Si O O Si O O O O O O O O O O O Si Si O Si O O O O Si Si O O Si O O Si Si O Si O Si Si O O O O Si Si O O O O O O O Si Si O O O Si Si Si O O Si O O O Si O O O Si O Hf Hf O Hf O O O Hf O O Hf O O O O O O Hf Hf Hf O O O O Hf O Hf Hf O O Hf Hf O O Hf O Hf Hf O Hf O Hf O Hf O O O O O Hf O O Hf O O O Hf O O O O O O O O O O O Hf O Hf O B B B O O O Sr B O O O Sr O Sr Sr O O", "tags": "110110010111001001101111011001000100010100000111100100100011011010001010111222122112212221121211222211121221122221121111221122121121211221221112111111111111111111", "positions_angstrom": [[2.732, 9.591, 11.098], [3.403, 6.59, 9.991], [6.627, 9.704, 5.522], [6.938, 0.54, 13.771], [7.548, 4.628, 10.335], [6.718, 4.893, 7.716], [4.509, 2.993, 8.429], [5.882, 2.935, 9.287], [7.6, 8.615, 7.814], [0.111, 0.864, 8.981], [4.37, 6.148, 12.486], [6.762, 9.412, 10.337], [5.556, 5.339, 5.378], [1.045, 4.351, 6.039], [3.935, 9.795, 10.011], [8.348, 3.036, 8.379], [1.243, 9.675, 5.653], [5.544, 8.434, 12.422], [0.266, 6.338, 12.605], [0.204, 8.68, 6.429], [2.943, 8.248, 11.951], [6.506, 9.617, 11.91], [2.692, 0.332, 12.152], [0.121, 7.881, 12.707], [4.457, 6.346, 7.498], [8.189, 1.48, 14.18], [3.1, 6.672, 11.591], [7.862, 9.688, 6.598], [9.864, 2.401, 6.342], [9.959, 2.783, 10.733], [4.021, 10.445, 8.538], [7.293, 3.114, 5.931], [2.915, 6.08, 5.405], [0.529, 2.265, 9.72], [3.371, 5.82, 8.561], [4.822, 3.277, 6.849], [7.117, 3.914, 8.959], [9.212, 9.4, 9.958], [1.555, 5.878, 6.295], [5.726, 6.917, 13.014], [3.652, 4.265, 8.978], [3.831, 10.454, 5.418], [1.917, 5.953, 7.876], [3.85, 1.557, 8.628], [6.113, 4.17, 6.377], [1.614, 2.04, 14.577], [7.051, 6.255, 12.316], [9.533, 5.668, 11.688], [5.924, 6.961, 14.608], [1.891, 1.73, 6.271], [5.171, 9.845, 7.557], [9.788, 10.126, 16.373], [8.015, 0.734, 7.087], [0.844, 2.901, 6.775], [8.048, 5.973, 11.068], [9.223, 9.119, 5.921], [2.683, 10.059, 7.703], [0.941, 3.118, 8.389], [0.141, 9.819, 9.344], [7.888, 8.645, 9.434], [2.395, 0.167, 6.216], [1.731, 5.881, 11.992], [7.691, 9.651, 13.119], [8.362, 2.306, 6.908], [1.291, 9.481, 10.402], [4.749, 7.971, 5.499], [0.517, 7.113, 6.037], [4.431, 6.442, 5.884], [7.99, 7.12, 9.948], [0.293, 8.938, 8.036], [3.489, 5.224, 16.016], [5.069, 9.499, 5.958], [9.922, 0.357, 20.011], [9.258, 1.543, 16.213], [8.988, 9.065, 19.422], [3.64, 9.103, 21.802], [4.757, 7.355, 22.091], [6.122, 0.352, 23.563], [0.317, 9.083, 18.231], [3.638, 5.608, 21.803], [4.755, 0.354, 22.088], [5.547, 5.807, 17.255], [5.885, 8.652, 17.081], [7.421, 9.097, 23.192], [3.64, 2.106, 21.801], [2.104, 7.228, 19.883], [8.89, 5.601, 21.803], [6.166, 2.098, 21.605], [8.565, 0.348, 23.614], [8.57, 5.53, 16.749], [5.564, 2.057, 16.316], [2.172, 9.102, 23.196], [1.648, 5.392, 19.392], [3.316, 3.855, 23.615], [1.547, 2.257, 12.918], [10.0, 2.174, 17.885], [8.565, 3.846, 23.612], [4.755, 3.856, 22.089], [8.57, 7.349, 23.62], [7.417, 2.097, 23.189], [10.137, 6.445, 15.832], [0.435, 5.822, 17.835], [10.272, 4.088, 19.902], [2.169, 2.104, 23.191], [7.0, 7.156, 16.34], [0.873, 3.854, 23.565], [8.892, 9.097, 21.802], [1.97, 9.134, 19.52], [3.553, 5.552, 18.372], [10.009, 7.349, 22.094], [10.005, 3.849, 22.089], [0.92, 9.092, 21.612], [7.42, 5.598, 23.192], [4.866, 0.452, 19.914], [5.478, 9.109, 19.006], [3.321, 7.356, 23.622], [0.644, 2.11, 19.474], [9.754, 7.263, 20.046], [0.052, 5.568, 14.074], [2.141, 0.748, 19.392], [6.168, 9.095, 21.608], [6.128, 7.349, 23.565], [3.888, 2.037, 19.042], [2.476, 3.297, 15.14], [6.123, 3.852, 23.563], [2.169, 5.604, 23.195], [3.512, 9.066, 18.361], [0.916, 2.098, 21.607], [7.434, 4.685, 19.278], [9.017, 5.74, 18.78], [6.168, 5.599, 21.607], [2.214, 3.344, 19.088], [0.918, 5.598, 21.609], [4.619, 3.794, 20.114], [7.466, 1.834, 16.885], [3.316, 0.355, 23.613], [8.889, 2.096, 21.799], [4.065, 1.109, 17.194], [0.878, 7.348, 23.57], [0.874, 0.354, 23.564], [0.057, 2.424, 14.956], [5.565, 5.353, 19.362], [5.236, 7.311, 19.902], [10.006, 0.348, 22.09], [6.072, 0.653, 12.337], [3.621, 3.992, 15.38], [4.172, 5.545, 17.157], [0.15, 9.159, 16.843], [8.692, 7.673, 15.344], [0.737, 8.242, 16.03], [8.078, 7.541, 18.249], [7.442, 2.077, 19.4], [2.071, 1.533, 11.868], [1.91, 1.922, 10.584], [1.931, 0.543, 14.986], [4.846, 3.466, 15.133], [3.74, 9.603, 15.843], [7.328, 10.026, 19.151], [10.131, 9.643, 13.896], [9.526, 3.332, 12.851], [5.428, 3.014, 18.065], [5.857, 0.44, 14.965]]}, "structure_after_r2SCAN": {"cell_angstrom": [10.5, 10.5, 29.0], "elements": "Si O O Si O O Si O O O O O O O O O O O Si Si O Si O O O O Si Si O O Si O O Si Si O Si O Si Si O O O O Si Si O O O O O O O Si Si O O O Si Si Si O O Si O O O Si O O O Si O Hf Hf O Hf O O O Hf O O Hf O O O O O O Hf Hf Hf O O O O Hf O Hf Hf O O Hf Hf O O Hf O Hf Hf O Hf O Hf O Hf O O O O O Hf O O Hf O O O Hf O O O O O O O O O O O Hf O Hf O B B B O O O Sr B O O O Sr O Sr Sr O O", "tags": "110110010111001001101111011001000100010100000111100100100011011010001010111222122112212221121211222211121221122221121111221122121121211221221112111111111111111111", "positions_angstrom": [[2.697, 9.644, 11.104], [3.373, 6.646, 9.953], [6.627, 9.704, 5.522], [6.686, 0.717, 13.558], [7.543, 4.659, 10.321], [6.718, 4.893, 7.716], [4.509, 2.993, 8.429], [5.882, 2.942, 9.29], [7.6, 8.615, 7.814], [0.008, 0.853, 8.988], [4.294, 6.165, 12.407], [6.765, 9.716, 10.153], [5.556, 5.339, 5.378], [1.045, 4.351, 6.039], [3.914, 9.83, 10.028], [8.348, 3.036, 8.379], [1.243, 9.675, 5.653], [5.552, 8.385, 12.008], [0.188, 6.477, 12.496], [0.204, 8.68, 6.429], [2.912, 8.299, 11.953], [6.346, 9.744, 11.704], [2.616, 0.376, 12.175], [0.103, 8.02, 12.67], [4.457, 6.346, 7.498], [7.952, 1.667, 13.911], [3.035, 6.73, 11.54], [7.862, 9.688, 6.598], [9.864, 2.401, 6.342], [9.92, 2.795, 10.697], [4.021, 10.445, 8.538], [7.293, 3.114, 5.931], [2.915, 6.08, 5.405], [0.488, 2.255, 9.694], [3.371, 5.82, 8.561], [4.822, 3.277, 6.849], [7.117, 3.914, 8.959], [9.217, 9.281, 9.974], [1.555, 5.878, 6.295], [5.638, 6.988, 12.854], [3.652, 4.265, 8.978], [3.831, 10.454, 5.418], [1.917, 5.953, 7.876], [3.85, 1.557, 8.628], [6.113, 4.17, 6.377], [1.371, 2.287, 14.457], [6.982, 6.184, 12.349], [9.468, 5.873, 11.524], [5.736, 7.265, 14.42], [1.891, 1.73, 6.271], [5.171, 9.845, 7.557], [9.485, 10.343, 16.186], [8.015, 0.734, 7.087], [0.844, 2.901, 6.775], [7.926, 6.055, 11.036], [9.223, 9.119, 5.921], [2.683, 10.059, 7.703], [0.941, 3.118, 8.389], [0.105, 9.806, 9.345], [7.815, 8.716, 9.419], [2.395, 0.167, 6.216], [1.639, 5.976, 11.901], [7.462, 9.818, 12.963], [8.362, 2.306, 6.908], [1.274, 9.513, 10.388], [4.749, 7.971, 5.499], [0.517, 7.113, 6.037], [4.431, 6.442, 5.884], [7.65, 7.226, 9.994], [0.293, 8.938, 8.036], [3.305, 5.529, 15.679], [5.069, 9.499, 5.958], [9.673, 0.664, 19.724], [9.03, 1.774, 15.952], [8.763, 9.366, 19.142], [3.381, 9.393, 21.51], [4.498, 7.645, 21.799], [5.863, 0.642, 23.271], [0.13, 9.367, 17.998], [3.379, 5.898, 21.51], [4.496, 0.644, 21.796], [5.326, 6.114, 16.97], [5.677, 8.952, 16.838], [7.162, 9.387, 22.899], [3.381, 2.396, 21.508], [1.928, 7.502, 19.633], [8.631, 5.891, 21.51], [5.907, 2.388, 21.312], [8.306, 0.638, 23.321], [8.351, 5.816, 16.525], [5.346, 2.354, 16.055], [1.913, 9.392, 22.903], [1.448, 5.684, 19.103], [3.057, 4.146, 23.322], [1.459, 2.37, 12.805], [9.781, 2.434, 17.596], [8.306, 4.136, 23.32], [4.495, 4.147, 21.796], [8.31, 7.64, 23.327], [7.158, 2.387, 22.897], [9.939, 6.699, 15.611], [0.219, 6.119, 17.579], [10.008, 4.369, 19.609], [1.91, 2.394, 22.898], [6.813, 7.456, 16.129], [0.614, 4.144, 23.272], [8.632, 9.387, 21.51], [1.772, 9.408, 19.277], [3.308, 5.836, 18.04], [9.75, 7.639, 21.802], [9.746, 4.139, 21.797], [0.661, 9.383, 21.319], [7.161, 5.888, 22.899], [4.62, 0.738, 19.639], [5.26, 9.402, 18.752], [3.062, 7.646, 23.329], [0.416, 2.392, 19.186], [9.536, 7.558, 19.765], [-0.115, 5.695, 13.928], [1.912, 1.032, 19.129], [5.909, 9.386, 21.315], [5.869, 7.64, 23.273], [3.65, 2.326, 18.763], [2.258, 3.535, 14.997], [5.864, 4.142, 23.271], [1.91, 5.895, 22.902], [3.294, 9.358, 18.1], [0.657, 2.388, 21.314], [7.19, 4.979, 19.007], [8.791, 6.013, 18.545], [5.908, 5.89, 21.314], [1.978, 3.627, 18.801], [0.658, 5.888, 21.317], [4.345, 4.1, 19.822], [7.258, 2.169, 16.595], [3.056, 0.646, 23.321], [8.63, 2.387, 21.507], [3.86, 1.395, 16.939], [0.619, 7.639, 23.278], [0.615, 0.644, 23.272], [-0.193, 2.73, 14.722], [5.319, 5.632, 19.063], [4.998, 7.594, 19.614], [9.746, 0.638, 21.797], [5.782, 0.728, 12.144], [3.41, 4.26, 15.113], [3.96, 5.847, 16.839], [-0.085, 9.423, 16.623], [8.495, 7.925, 15.091], [0.503, 8.515, 15.8], [7.849, 7.829, 18.009], [7.237, 2.384, 19.11], [2.0, 1.573, 11.834], [1.87, 1.881, 10.524], [1.579, 0.803, 14.978], [4.627, 3.728, 14.833], [3.479, 9.866, 15.639], [7.107, 10.33, 18.871], [9.863, 9.806, 13.711], [9.23, 3.534, 12.676], [5.2, 3.33, 17.786], [5.619, 0.683, 14.759]]}, "run_times": ["melt and quench of 2 cells with the learned potential PET-MAD, 64 runs (162 atoms): 2,868 to 6,389 s each on 4 vCPUs (AMD EPYC).", "r²SCAN relaxation, 128 runs (162 atoms): 114 to 1,656 s each on 16 vCPUs (AMD EPYC, Intel Xeon).", "HSE06 single point, 4 runs (162 atoms): 556 to 766 s each on 16 vCPUs (AMD EPYC, Intel Xeon)."]}